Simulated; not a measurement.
{"formula": "LaScNi2Ga2", "space_group": "P-3m1", "property": "Bader charges", "method": {"name": "r²SCAN, with Bader's analysis of the density", "program": "our DFT code", "known_error": "In our tests on over 100 crystals, our DFT code's and VASP's mean charges of an element differed by 0.01 e in the median, and by about 0.3 e at most, in perchlorates, where our DFT code's match a calculation with all the electrons."}, "notes": ["A Bader charge is not an oxidation state: in a salt it's usually smaller, and in an alloy it also counts how the atoms share the space.", "Our own script averages the atoms' charges, and gives any maximum of the density on a bond between two like atoms of a non-metal or metalloid to those atoms.", "Electrons between the atoms, as in an electride, count as an atom's unless the density has a maximum there."], "values": {"mean_charges_e": {"La": 1.47, "Sc": 1.52, "Ni": -0.92, "Ga": -0.57}, "mean_basin_volumes_Å3": {"La": 23.4, "Sc": 10.6, "Ni": 18.6, "Ga": 19.5}}, "structure": {"cell": {"a": 4.274, "c": 6.969}, "sites": [["La", "1a", 0, 0, 0], ["Sc", "1b", 0, 0, 0.5], ["Ni", "2d", "1/3", "2/3", 0.3138], ["Ga", "2d", "1/3", "2/3", 0.6953]], "relaxed_in": "r²SCAN", "starting_structure": "a calculated one from the Alexandria database"}, "ground_state": {"method": "r²SCAN", "program": "our DFT code", "energy_above_hull_meV_per_atom": 32, "magnetic_order": "none"}, "run_times": {"this_property": ["Our DFT code, r²SCAN single point with Bader charges (6 atoms, 972 k-points): 19 s on 4 vCPUs (AMD EPYC)."]}}